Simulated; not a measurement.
{"formula": "Sc2TeSe", "space_group": "P6_3/mmc", "property": "optical response and colour of a metal", "method": {"name": "r²SCAN", "program": "dft", "known_error": "In our tests on 21 metals, its reflectance near 633 nm missed the measured one by 4 percentage points in the median, but by 19 to 28 in copper, TiN and AuAl₂, and in an earlier test by 38 in VN."}, "notes": ["The spectrum is that of independent particles, without local fields or spin–orbit coupling. The free electrons' damping isn't calculated, but taken as 0.1 eV. The transitions between bands are smeared by 0.1 eV, and their lifetimes, which would smooth peaks and dips, are left out.", "A reflectance is a flat surface's at normal incidence, and the colour is that of its mirror reflection in daylight. They and ε are means over polarisations. The film is free-standing and has that mean ε, and the sunlight is AM1.5G. The sphere is far smaller than the wavelength, and a value for a range is a mean over photon energy. The dip is the lowest clear local minimum from 390 to 750 nm, and its place is only rough.", "The lowest plasmon is taken as the first energy at which ε₁ rises through zero with an ε₂ under 2, or under 5 if that zero is sharp. The strongest peak of energy loss can lie far higher. Over 8 eV ε₁ often grazes zero, so the plasmon can be many eV wide, and another zero could have counted. Its energy hasn't been tested against measurement."], "caution": "The crystal's structure or ground state is in some doubt; see the notes after the results.", "structure": {"cell": {"a": 3.958, "c": 13.312}, "sites": [["Sc", "4f", "1/3", "2/3", 0.6075], ["Te", "2c", "1/3", "2/3", 0.25], ["Se", "2a", 0, 0, 0]], "relaxed_in": "r²SCAN", "starting_structure": "a guess, made by putting other elements into another crystal's structure, and relaxing or resizing it with learned potentials"}, "values": {"unscreened_plasma_energy_of_free_electrons_eV": 2.32, "least_unscreened_plasma_energy_over_polarisations_eV": 1.56, "polarisation_of_plasmon_and_onset": "across c", "lowest_plasmon_eV": 17.94, "interband_onset_eV": null, "reflectance_percent": {"450 nm": 20, "550 nm": 41, "633 nm": 51, "650 nm": 52}, "permittivity_at_633_nm": {"ε1": -4.3, "ε2": 8.6}, "dip_in_reflectance": {"wavelength_nm": 450, "reflectance_percent": 20}, "interband_ε2": {"0.5 eV": 62, "0.75 eV": 43, "1 eV": 24, "1.25 eV": 17, "1.5 eV": 18, "2 eV": 8.0, "3 eV": 3.8, "5 eV": 7.1}, "plasmonic_quality_−ε1/ε2_at_633_nm": 0.51, "colour_CIELAB": {"L*": 70, "a*": 2, "b*": 29, "C*": 29}, "sunlight_absorbed_by_an_opaque_piece_percent": 49, "daylight_through_a_10_nm_film_percent": 54, "width_of_hyperbolic_range_eV": 0.0, "absorption_of_a_small_sphere_in_water_um2_per_um3": {"400 to 700 nm": 27, "700 to 1350 nm": 8.8}, "mean_interband_ε2_from_800_to_2500_nm": 30}, "ground_state": {"method": "r²SCAN", "program": "dft", "energy_above_hull_meV_per_atom": 0, "magnetic_order": "none"}, "notes_on_the_results": {"notes": ["The free electrons' plasma energy is 2.32 eV (2.6 across c and 1.6 along c). The plasmon is given for light polarised across c, where the crystal conducts best. That polarisation's ε₁ first rises through zero at 2.44 eV, but with an ε₂ of 4.0 that is too damped to count as a plasmon. With such a loss a zero counts only if its width is under a fifth of its energy, and this one's width is 1.22 eV. The lowest zero that is sharp, or has little loss, is the plasmon at 17.94 eV.", "Up to 8 eV, the mean ε₂ of the transitions between bands has a local peak of 8.1 at 6.3 eV. For light polarised across c, the ε₂ of the transitions between bands is already over 1 at 0.3 eV, the lowest energy that is looked at, so no onset is given. A clear window, in which it stays under 1 just above the plasmon, is looked for only where the plasmon lies under 5 eV.", "At 633 nm, by axis, ε is −2.0 + 7.0i across c and −9.0 + 12i along c. Depending on the polarisation, it reflects 44% across c and 65% along c, a contrast of 21 points.", "Between 0.5 and 5 eV, a small sphere of it in water absorbs with its most prominent peak at 2.40 eV, where its cross-section for each volume is 38 μm² per μm³ and ε is −2.2 + 6.4i for the polarisation that absorbs most. The sphere's plasmon needs ε₁ near −3.5 and a small ε₂.", "From 0.3 eV, the lowest energy that is looked at, to 1.57 eV, ε₁ is negative for one polarisation and positive for another, and that is the widest of several such stretches. But to count as hyperbolic it has to be larger in size than ε₂ in both, and no such range is 0.05 eV wide. Within that stretch it comes nearest at 1.32 eV, where ε is −10 + 12i across c and 12 + 25i along c.", "The remaining notes are on the crystal's structure and ground state.", "Learned potentials relaxed some other structures of this formula and put them higher, and DFT didn't calculate them, so one may still be lower."]}, "run_times": {"this_property": ["r²SCAN single point with independent-particle optics (8 atoms, 484 k-points, 72 empty bands): 24 min on 4 vCPUs (AMD EPYC)."]}}